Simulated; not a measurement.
{"formula": "LiFeCr4O8", "space_group": "F-43m", "property": "lattice thermal conductivity", "of": {"temperature_K": 600}, "method": {"name": "the phonons' Boltzmann equation with three-phonon, four-phonon and isotope scattering but none by spins, and wave-like tunnelling between branches, on forces from r²SCAN+U", "program": "The DFT code, phono3py 4.13 and FourPhonon 1.3, with our own scripts for the force constants", "known_error": "In our test of r²SCAN near 300 K on 44 crystals that are bonded in three dimensions, it lay typically 13% above single crystals' measured values and 50% above polycrystals', and one in ten was off by a factor of 2. None of those was a metal or a magnet, or held hydrogen."}, "notes": ["The conductivity is a mean over directions, for the perfect lattice as it is at 0 K, whether or not that survives to this temperature.", "The force constants were fitted to the forces in 56 randomly displaced supercells, with Born charges found by perturbation theory with PBEsol+U, on the crystal as relaxed in that, with a U of 2.8 eV on Cr and 3.5 eV on Fe.", "The strongest bonds set the cubic forces' share, which says little of a loosely held atom.", "The carriers' medians are weighted by the heat that each mode carries, and that of the free path needn't be the product of the other two. These medians follow whichever modes still carry the heat, so more scattering can raise them.", "Branches are counted from the lowest at each wavevector.", "The phonons' mesh has 729 wavevectors, and a listed mode's share of the heat is that of all its equivalent wavevectors together. The modes nearest Γ also stand for the longer waves that the mesh misses, so their shares, and those of the lowest frequencies, depend on the mesh.", "Tunnelling between branches is in the conductivity, and is left out of the shares of the heat and of the medians.", "The crystal is taken as perfectly ordered, and any mixing of its elements on one kind of site, as in a solid solution, would usually lower the conductivity, and greatly if their masses differ widely.", "An element's sites are numbered in the order in which the structure lists them.", "The heat capacity and the diffusivity too are the vibrations' alone.", "Wavevectors q are in the reciprocal axes of the conventional cell.", "The remaining notes are on the crystal's structure and ground state.", "In our tests on oxides, the gap in r²SCAN with a U missed measured ones by 0.5 eV on average, and was about as often too wide as too narrow.", "r²SCAN+U can choose the wrong magnetic order, or give one to a crystal that really has none."], "caution": "The crystal's structure or ground state is in some doubt; see the notes after the results.", "structure": {"cell": {"a": 8.289}, "sites": [["Li", "4a", 0, 0, 0], ["Fe", "4c", 0.25, 0.25, 0.25], ["Cr", "16e", 0.6278, 0.6278, 0.6278], ["O", "16e", 0.3832, 0.3832, 0.3832], ["O", "16e", 0.8631, 0.8631, 0.8631]], "relaxed_in": "r²SCAN+U (U = 2.5 eV on Fe and 1 eV on Cr)", "starting_structure": "a calculated one, made by putting other elements into a structure from the Materials Project or the Crystallography Open Database and relaxing it with the learned potential PET-OMat"}, "values": {"conductivity_W_per_m_K": 17, "isotopically_pure_conductivity_W_per_m_K": 17, "conductivity_in_100_nm_grains_W_per_m_K": 9.4, "frequency_below_which_heat_is_carried_in_100_nm_grains_cm-1": {"50%": 113, "90%": 249}, "percent_of_heat_by_the_lowest_three_branches_in_100_nm_grains": 75, "lattice_thermal_diffusivity_mm2_per_s": 4.5, "isochoric_heat_capacity_MJ_per_m3_K": 3.72, "heat_carriers": {"median_free_path_nm": 79, "median_speed_km_per_s": 4.0, "median_lifetime_ps": 16, "percent_of_heat_capacity_that_carries_half_the_heat": 0.72}, "frequency_below_which_heat_is_carried_cm-1": {"50%": 86, "90%": 206}, "percent_of_heat_by_frequency_cm-1": {"0 to 50": 17, "50 to 100": 44, "100 to 150": 22, "150 to 200": 6, "200 to 250": 6, "250 to 300": 2, "over 300": 3}, "percent_of_heat_by_branch": {"1": 28, "2": 34, "3": 23, "4": 1, "5": 2, "6": 3, "7 to 42": 8}, "modes_that_carry_the_most_heat": [{"branch": 3, "at": "q = (1/9, 1/9, 1/9)", "equivalent_wavevectors": 8, "frequency_cm-1": 63, "speed_km_per_s": 7.9, "lifetime_ps": 37, "percent_of_heat": 8.4}, {"branch": 2, "at": "q = (1/3, 1/9, 1/9)", "equivalent_wavevectors": 24, "frequency_cm-1": 62, "speed_km_per_s": 4.0, "lifetime_ps": 36, "percent_of_heat": 4.3}, {"branch": 1, "at": "q = (1/3, 1/9, 1/9)", "equivalent_wavevectors": 24, "frequency_cm-1": 61, "speed_km_per_s": 4.2, "lifetime_ps": 30, "percent_of_heat": 4.1}, {"branch": 1, "at": "q = (1/9, 1/9, 1/9)", "equivalent_wavevectors": 8, "frequency_cm-1": 31, "speed_km_per_s": 3.9, "lifetime_ps": 70, "percent_of_heat": 3.9}, {"branch": 2, "at": "q = (1/9, 1/9, 1/9)", "equivalent_wavevectors": 8, "frequency_cm-1": 31, "speed_km_per_s": 3.9, "lifetime_ps": 70, "percent_of_heat": 3.9}, {"branch": 2, "at": "q = (2/9, 0, 0)", "equivalent_wavevectors": 6, "frequency_cm-1": 39, "speed_km_per_s": 4.3, "lifetime_ps": 77, "percent_of_heat": 3.6}, {"branch": 1, "at": "q = (2/9, 0, 0)", "equivalent_wavevectors": 6, "frequency_cm-1": 39, "speed_km_per_s": 4.3, "lifetime_ps": 77, "percent_of_heat": 3.6}, {"branch": 3, "at": "q = (2/9, 0, 0)", "equivalent_wavevectors": 6, "frequency_cm-1": 68, "speed_km_per_s": 7.5, "lifetime_ps": 26, "percent_of_heat": 3.6}], "heat_capacity_weighted_anharmonic_linewidth_percent_of_frequency": 1.0, "cubic_forces_at_classical_thermal_displacements_percent_of_harmonic": 21, "four_phonon_percent_of_heat_carrying_phonons_scattering": 9, "tunnelling_percent_of_conductivity": 3}, "ground_state": {"method": "r²SCAN+U", "program": "dft", "energy_above_hull_meV_per_atom": 0, "magnetic_order": "ferrimagnetic", "kind_of_order_is_decided_in_this_method": false}, "notes_on_the_results": {"notes": ["The forces are those of the ferrimagnetic state that was calculated, at 0 K. Its spins then have less symmetry than the crystal, so the fit averages the force constants over their domains, and misses the harmonic forces by 7.0%. Heat that the spins carry is left out, and so is their scattering of phonons. That scattering would lower the lattice's part, above all where the spins are disordered. In our test at 300 K, MnF₂, MnO and MnTe, and NiO and Fe₂O₃ with a U, came out at 0.7 to 1.4 times their measured conductivities, but Cr₂O₃ at 3.4 times.", "The conductivity would be 9% higher without four-phonon scattering, and unchanged in the relaxation-time approximation.", "Our own correction for the longest sound waves, which phono3py's mesh samples poorly, gives 13% of the conductivity.", "The grains' walls are taken to scatter every phonon. The conductivity in grains includes 0.43 W/(m K) of tunnelling, which was calculated again with the walls' scattering added to the modes' widths.", "By the fitted force constants, the lowest optical mode at Γ is 197 cm⁻¹, with 80% of its kinetic energy on Cr and 20% on O (13% on O2); and the lowest mode of the waves that double the cell, at L, is 112 cm⁻¹, moving the atoms mostly across the wavevector, with 56% of its kinetic energy on Cr, 31% on O (16% on O1 and 16% on O2) and 12% on Fe. A mode can be low because its atoms are heavy, so these shares needn't show which atom is held most loosely.", "A separate calculation of its harmonic spectrum, by frozen waves, found no imaginary mode at its own wavevectors.", "The remaining notes are on the crystal's structure and ground state.", "The magnetic order is undecided, since the lowest states are too close to rank with confidence.", "In its magnetic order, a distortion strains the crystal by up to 0.9% and shifts atoms by up to 0.01 Å, which is averaged out in the structure that is given."]}, "run_times": {"this_property": ["Drawing of randomly displaced supercells: 2 s on 4 vCPUs (AMD EPYC).", "r²SCAN+U single point, 60 runs (spin-polarised): from 14 s (42 atoms, 12 k-points) to 75 s (70 atoms, 16 k-points) on 16 vCPUs (Intel Xeon), summing to 36 min.", "PBEsol+U single point, 2 runs (14 atoms, spin-polarised): 11 s (4×4×4 k-mesh) and 39 s (7×7×7 k-mesh) on 4 vCPUs (Intel Xeon).", "PBEsol+U relaxation (14 atoms, 4×4×4 k-mesh, spin-polarised, 6 steps): 28 s on 4 vCPUs (Intel Xeon).", "PBEsol+U single point with band energies (14 atoms, 7×7×7 k-mesh, bands at 62 k-points, spin-polarised): 20 s on 16 vCPUs (Intel Xeon).", "PBEsol+U single point with band energies, 2 runs (14 atoms, 7×7×7 k-mesh, spin-polarised): 27 s (bands at 11 k-points) and 31 s (bands at 20 k-points) on 4 vCPUs (Intel Xeon).", "PBEsol+U DFPT permittivity and Born charges with their ground state (14 atoms, 196 k-points, further k-points of its own for the field's response, spin-polarised): 48 s on 16 vCPUs (Intel Xeon).", "phono3py and FourPhonon, phonon Boltzmann transport with three-phonon scattering and randomly sampled four-phonon processes, after a fit of force constants to given forces (14 atoms, 729 three-phonon q-points): 1.8 min on 16 vCPUs (AMD EPYC).", "Together these used 10 vCPU-hours."]}}